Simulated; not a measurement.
{"formula": "BaV3O8", "space_group": "P-1", "property": "effective masses", "method": {"name": "r²SCAN+U without spin–orbit coupling or phonons, as the bare bands' conductivity masses, averaged over each edge's carriers at 300 K", "program": "The DFT code and BoltzTraP2 26.3.1"}, "notes": ["A carrier's mass is the harmonic mean over directions.", "The distance to the next band is the least at one k-point, among the states within 0.1 eV of the edge.", "A density-of-states mass is that of one band with both spins which would hold as many carriers.", "The moments are held in their order, which a real crystal may have lost at 300 K. Another order, even of nearly the same energy, can halve or double a heavy mass.", "These masses can depend strongly on the U, and with the same U two codes differed by a quarter in one of our tests. Real carriers in such a crystal may hop as small polarons, which are left out.", "Coordinates of k are in the reciprocal axes of the conventional cell.", "The remaining notes are on the crystal's structure and ground state.", "r²SCAN+U can choose the wrong magnetic order, or give one to a crystal that really has none.", "A U can give moments to a compound with one d electron that really has none, as it does the metal SrVO₃, and VO₂, whose ions really pair.", "With a U, an order of the d orbitals can distort a crystal far more than it really does."], "caution": "Some of these results are doubtful; see the notes after them.", "values": {"electron_mass_mₑ": 4.5, "electron_masses_by_direction_mₑ": {"at 23° from the normal to the bc plane": 2.4, "at 5° from b": 5.2, "at 4° from the normal to the ab plane": 17}, "electron_density_of_states_mass_mₑ": 3.6, "effective_density_of_conduction_states_at_300_K_per_cm3": 1.7e+20, "conduction_bottom_at": "zone-boundary point k = (0.5, 0, 0)", "distance_to_the_next_conduction_band_of_its_spin_eV": 0.1, "distance_to_the_conduction_bottom_of_the_other_spin_eV": 0.51, "hole_mass_mₑ": 12, "hole_masses_by_direction_mₑ": {"at 11° from b": 7.9, "at 23° from the normal to the ab plane": 13, "at 44° from a": 26}, "hole_density_of_states_mass_mₑ": 9.8, "effective_density_of_valence_states_at_300_K_per_cm3": 7.7e+20, "valence_top_at": "near k = (0.55, 0.3, 0.49)", "distance_to_the_next_valence_band_of_its_spin_eV": 1.2, "distance_to_the_valence_top_of_the_other_spin_eV": 1.28}, "structure": {"cell": {"a": 5.028, "b": 5.046, "c": 7.808, "alpha": 89.72, "beta": 71.23, "gamma": 60.32}, "sites": [["Ba", "1a", 0, 0, 0], ["V", "1g", 0, 0.5, 0.5], ["V", "2i", 0.4769, 0.7651, 0.2842], ["O", "2i", 0.1216, 0.758, 0.3437], ["O", "2i", 0.2156, 0.5245, 0.6477], ["O", "2i", 0.3642, 0.3169, 0.9441], ["O", "2i", 0.4076, 0.1292, 0.3394]], "relaxed_in": "r²SCAN+U (U = 1 eV on V)", "starting_structure": "a calculated one from the Alexandria database"}, "ground_state": {"method": "r²SCAN+U", "program": "dft", "energy_above_hull_meV_per_atom": 54, "magnetic_order": "ferromagnetic", "kind_of_order_is_decided_in_this_method": false}, "notes_on_the_results": {"notes": ["HSE06 puts the valence top near k = (0.5, 0.35, 0.43), so the holes' masses may differ from these.", "The gap of these bands, 1.20 eV, is well under HSE06's, 2.66, but HSE06 can overstate the gaps of such compounds, so either may be the nearer.", "The remaining notes are on the crystal's structure and ground state.", "The crystal's relaxation began in space group R-3 with 12 atoms in the primitive cell, and didn't keep that symmetry.", "The crystal lies 54 meV per atom above another structure of this formula, one from the Materials Project in space group P2_1/m.", "The magnetic order is undecided, since the lowest states are too close to rank with confidence."], "on_the_method": {"known_error": "We have no test on magnets or on bands as narrow as its electrons' and holes', whose masses depend strongly on the functional and the U, and whose real carriers often hop as small polarons."}}, "run_times": {"this_property": ["r²SCAN+U single point with band energies, 6 runs (12 atoms, 256 k-points, spin-polarised): from 17 s (bands at 1 k-point) to 34 s (bands at 320 k-points) on 16 vCPUs (AMD EPYC), summing to 2.5 min.", "BoltzTraP2, band interpolation and Boltzmann transport (12 atoms, 3 bands, 445 irreducible k-points): 10 s on 4 vCPUs (AMD EPYC).", "Together these used 41 vCPU-minutes."]}}